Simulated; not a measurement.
{"formula": "MnFe4Al3", "space_group": "P4/mmm", "property": "magnetocrystalline anisotropy and orbital moments", "method": {"name": "r²SCAN with spin–orbit coupling, in the projected form, by second variation, summed by tetrahedra", "program": "dft", "known_error": "On 20 ferromagnetic metals in our tests, given their measured structures and orders, it had the measured easy direction for 16 and the anisotropy constant within a factor of two for 10, but another order can reverse its sign. r²SCAN has no unique form for spins that can tilt. On 60 random magnets with small cells, in the DFT code but with smearing, older PAW data and coarser k-meshes, the spin–orbit part in its multicollinear form, which we trust less, differed from the projected form's by a median of 21%, and had the other sign for 6. In the projected form, second variation came within 10% of self-consistent runs for 56 of the 58 of those that had both."}, "notes": ["These values belong to the calculated collinear order, which may well not be the real one, and another order would have others.", "The anisotropy is for 0 K, and includes the dipolar energy. We haven't tested the orbital moments against measurements.", "The remaining notes are on the crystal's structure and ground state.", "r²SCAN puts the magnetic metals Cr, Fe and Co too low in energy beside many of their compounds, so one that has been made can seem unstable, most of all where that element is among its competing phases.", "r²SCAN can give a metal moments that are too large, or that the real one lacks, and can choose the wrong order."], "caution": "The crystal's structure or ground state is in some doubt; see the notes after the results.", "values": {"anisotropy_constant_MJ_per_m3": -1.1, "anisotropy_energy_meV_per_magnetic_atom": -0.14, "easy_plane_at_right_angles_to": "c", "direction_is_clear_of_the_k_point_error": true, "field_that_turns_it_out_of_the_plane_T": 6.3, "spin_magnetisation_T": 0.44, "orbital_moments_μB": {"spins along c": {"Mn": 0.004, "Fe1": 0.048, "Fe2": 0.052}, "spins along a": {"Mn": 0.009, "Fe1": 0.055, "Fe2": 0.056}}}, "structure": {"cell": {"a": 2.636, "c": 14.756}, "sites": [["Mn", "1a", 0, 0, 0], ["Fe", "2h", 0.5, 0.5, 0.1272], ["Fe", "2h", 0.5, 0.5, 0.3749], ["Al", "1b", 0, 0, 0.5], ["Al", "2g", 0, 0, 0.2503]], "relaxed_in": "r²SCAN", "starting_structure": "a calculated one from the Alexandria database"}, "ground_state": {"method": "r²SCAN", "program": "dft", "energy_above_hull_meV_per_atom": 107, "magnetic_order": "ferrimagnetic", "kind_of_order_is_decided_in_this_method": false}, "notes_on_the_results": {"notes": ["In the calculated order, spins are opposed in half of the Fe1–Mn pairs at 2.65 Å and in all of the Fe1–Fe2 pairs at 3.66 Å. An element's sites are numbered as they come in the structure. The real crystal's pattern can be another.", "Spin–orbit coupling is added to the collinear state by second variation. In r²SCAN the spin moments within atomic spheres are Mn 3.58; Fe1 2.71 and −2.43; Fe2 ±2.49 μB. The magnetic atoms are taken to be those of Mn, Fe1 and Fe2.", "The spins lie in the plane at right angles to c. Along c they cost 0.140 meV per magnetic atom more, so K = −1.10 MJ/m³, to within about 0.04 from the k-points and how they are summed.", "In meV per magnetic atom, the energy along a less that along c is made of −0.004 from spin–orbit coupling in second variation with smearing, −0.001 from removing the smearing and −0.134 from the dipolar fields between the atoms (without a sample's shape). Half the change in each element's spin–orbit energy is Mn −0.011, Fe +0.011, Al −0.004. That splits what two elements cause together equally between them, and would add up to the first part if second order were exact.", "Orbital moments are means over a site's atoms, projected on orthogonalised (Löwdin) atomic orbitals, in second variation, and positive where parallel to the atom's spin.", "As a magnet it has no easy axis, and so no magnetic hardness.", "The dipolar part is summed over the spin density of the run without spin–orbit coupling. It leaves out each atom's field on itself, taking an atom to be all the points that lie nearest to it. With touching spheres as the atoms, it would be −0.135 meV per magnetic atom, in place of −0.134.", "In its projected form, r²SCAN sees the spin density only along the direction that is being tested, so a tilt of the spins away from that direction has no exchange field.", "The finest k-mesh has 3,200 points. The directions' energies are summed on it by tetrahedra, which have no smearing but converge more slowly with the k-mesh. The density, the spin and orbital moments and the elements' shares have a Gaussian smearing of 0.1 eV. The PAW data and the cutoff, of 561 eV, are the defaults of the DFT code.", "The remaining notes are on the crystal's structure and ground state.", "The crystal's relaxation moved far from the starting structure.", "The magnetic order is undecided, since most of the net moment is that of Mn spins, alone or in chains or layers, on which the other spins' couplings largely cancel, and no order was obtained that differs only in that these alternate.", "In its magnetic order, a distortion shifts atoms by up to 0.02 Å, which is averaged out in the structure that is given."]}, "run_times": {"this_property": ["r²SCAN single point (8 atoms, 400 k-points, spin-polarised): 25 s on 4 vCPUs (Intel Xeon).", "NumPy and SciPy, dipolar sum over the spin density: 4 s on 4 vCPUs (Intel Xeon).", "r²SCAN single point with force-theorem magnetic anisotropy, continued from the converged state (8 atoms, 400 k-points, 3,200-point k-mesh for the non-self-consistent bands, spin-polarised): 3.0 min on 4 vCPUs (Intel Xeon).", "Together these used 14 vCPU-minutes."]}}